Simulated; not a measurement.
{"formula": "C20H22CdN8O6", "space_group": "P-1", "property": "Bader charges", "method": {"name": "r²SCAN+rVV10, with Bader's analysis of the density", "program": "our DFT code", "known_error": "In our tests on over 100 crystals, our DFT code's and VASP's mean charges of an element differed by 0.01 e in the median, and by about 0.3 e at most, in perchlorates, where our DFT code's match a calculation with all the electrons."}, "notes": ["Sites are numbered by element in the order of the structure's list, and are given only where an element's atoms differ by 0.05 e or more.", "A Bader charge is not an oxidation state: in a salt it's usually smaller, and in an alloy it also counts how the atoms share the space.", "Our own script averages the atoms' charges, and gives any maximum of the density on a bond between two like atoms of a non-metal or metalloid to those atoms.", "The remaining notes are on the crystal's structure and ground state.", "The gap in r²SCAN+rVV10 is typically 20 to 30% too narrow, by our tests."], "structure": {"cell": {"a": 5.572, "b": 9.634, "c": 11.041, "alpha": 69.09, "beta": 79.4, "gamma": 83.13}, "sites": [["Cd", "1a", 0, 0, 0], ["C", "2i", 0.0161, 0.6035, 0.2054], ["C", "2i", 0.0426, 0.5357, 0.7075], ["C", "2i", 0.0939, 0.3929, 0.3941], ["C", "2i", 0.1643, 0.1201, 0.2013], ["C", "2i", 0.2129, 0.6735, 0.2185], ["C", "2i", 0.2949, 0.4578, 0.4061], ["C", "2i", 0.3538, 0.5967, 0.3188], ["C", "2i", 0.4508, 0.3161, 0.1153], ["C", "2i", 0.4668, 0.8666, 0.1337], ["C", "2i", 0.4768, 0.1151, 0.3283], ["O", "2i", 0.0601, 0.1658, 0.1019], ["O", "2i", 0.1443, 0.1931, 0.5807], ["O", "2i", 0.1521, 0.8051, 0.5229], ["N", "2i", 0.0254, 0.2516, 0.4895], ["N", "2i", 0.2647, 0.8146, 0.1322], ["N", "2i", 0.3464, 0.1859, 0.2171], ["N", "2i", 0.3539, 0.0797, 0.8681], ["H", "2i", 0.0865, 0.3392, 0.8746], ["H", "2i", 0.1095, 0.0197, 0.2846], ["H", "2i", 0.1932, 0.5909, 0.7165], ["H", "2i", 0.3406, 0.3548, 0.0365], ["H", "2i", 0.3433, 0.9287, 0.7049], ["H", "2i", 0.4016, 0.3976, 0.4834], ["H", "2i", 0.3744, 0.0235, 0.3999], ["H", "2i", 0.3613, 0.7125, 0.922], ["H", "2i", 0.451, 0.4039, 0.1564], ["H", "2i", 0.5089, 0.6494, 0.3268], ["H", "2i", 0.4998, 0.1957, 0.3731]], "relaxed_in": "r²SCAN+rVV10", "starting_structure": "a measured one from the Crystallography Open Database"}, "values": {"mean_charges_e": {"Cd": 1.39, "C": 0.45, "O": -0.76, "N": -0.95, "H": 0.08}, "charges_of_unlike_sites_e": {"C1": 0.0, "C2": 0.0, "C3": 0.27, "C4": 1.49, "C5": 0.47, "C6": -0.01, "C7": -0.03, "C8": 0.32, "C9": 1.73, "C10": 0.32, "O1": -1.26, "O2": -0.5, "O3": -0.52, "N1": 0.3, "N2": -1.41, "N3": -1.31, "N4": -1.4, "H1": 0.1, "H2": 0.11, "H3": 0.1, "H4": 0.06, "H5": 0.07, "H6": 0.1, "H7": 0.08, "H8": 0.08, "H9": 0.03, "H10": 0.08, "H11": 0.05}, "mean_basin_volumes_Å3": {"Cd": 14.8, "C": 9.2, "O": 16.7, "N": 12.6, "H": 6.1}}, "ground_state": {"method": "r²SCAN+rVV10", "program": "our DFT code", "energy_above_hull_meV_per_atom": 315, "magnetic_order": "none"}, "notes_on_the_results": {"notes": ["The remaining notes are on the crystal's structure and ground state.", "Its volume ends 7% smaller than in the measured structure from which it began. The calculation leaves out thermal and zero-point expansion."]}, "run_times": {"this_property": ["Our DFT code, r²SCAN+rVV10 single point with Bader charges (57 atoms, 72 k-points): 35 s on 16 vCPUs (AMD EPYC)."]}}